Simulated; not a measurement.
{"formula": "La8CuMn7O24", "space_group": "P4/mmm", "property": "orbital make-up of the electronic states", "method": {"name": "r²SCAN+U (U = 3 eV on Cu and 1.7 eV on Mn), with Löwdin's projections of the states", "program": "our DFT code", "known_error": "In our tests on eleven compounds of Cr to Ni, VASP's U, which acts on other orbitals than our DFT code's, gave the d states 1 to 9 points more of the valence edge, in one made the lowest empty state another band's, and moved the d states' centre up by up to 0.4 eV and the anion's p down by up to 0.6 in the five where those were compared, while another choice of orbitals often changes a share by 10 to 60% of itself."}, "notes": ["Our DFT code projects the states on free atoms' orbitals, made orthogonal by Löwdin's method, and our own script averages over energy, so counts and shares are approximate.", "A shell's centre is the mean energy of the middle 80% of its filled states, over all its element's atoms, and its marks are the means around their 10% and 90% points. Its count includes its share of the bonds, so a formally empty shell has one too.", "What a shell has below the lowest energy that is counted, as in the 2s bands of N, O and F, is left out, so its count can be short.", "Energies are from the Fermi level, and states are counted down to −12 eV. A shell may have gaps between its marks, so its centre is a mean and needn't be a level. Weight in a distant band can pull a mark far out, and the centre too.", "The U lowers the filled states of the shell that it acts on and raises the empty ones, so these figures depend on its size.", "Densities of states are of both spins, and are converged to about 5%, except beside narrow peaks and in dips. Those at the Fermi level are averaged over about 0.1 eV, so beside a steep edge they take in its tail.", "The rest of the states lies in shells that aren't named, such as most elements' outer s, or in no orbital, as between the atoms. Most metals' empty p shells aren't projected on, so their neighbours' counts and shares take in part of that weight.", "The d shell of La is wide enough to take in part of the neighbours' states, so its weight in the filled states and at the Fermi level can be too high.", "The f shell of La is empty in the free atom, so its count is mixed in from other states, and its weight in the filled states and at the Fermi level depends much on the projection.", "The remaining notes are on the crystal's structure and ground state.", "r²SCAN+U can choose the wrong magnetic order, or give one to a crystal that really has none.", "With a U, an order of the d orbitals can distort a crystal far more than it really does."], "caution": "The crystal's structure or ground state is in some doubt; see the notes after the results.", "structure": {"cell": {"a": 7.8, "c": 7.769}, "sites": [["La", "8r", 0.2469, 0.2469, 0.2466], ["Cu", "1a", 0, 0, 0], ["Mn", "1b", 0, 0, 0.5], ["Mn", "1c", 0.5, 0.5, 0], ["Mn", "1d", 0.5, 0.5, 0.5], ["Mn", "2e", 0, 0.5, 0.5], ["Mn", "2f", 0, 0.5, 0], ["O", "2g", 0, 0, 0.2532], ["O", "2h", 0.5, 0.5, 0.2493], ["O", "4i", 0, 0.5, 0.2489], ["O", "4l", 0.2595, 0, 0], ["O", "4m", 0.2491, 0, 0.5], ["O", "4n", 0.2489, 0.5, 0], ["O", "4o", 0.2501, 0.5, 0.5]], "relaxed_in": "r²SCAN+U (U = 3 eV on Cu and 1.7 eV on Mn)", "starting_structure": "a calculated one from the Open Quantum Materials Database"}, "values": {"filled_shells": {"La 5d": {"electrons_per_atom": 1.1, "centre_eV": -4.91, "lower_mark_eV": -6.8, "upper_mark_eV": -2.9}, "La 4f": {"electrons_per_atom": 0.2, "centre_eV": -3.9, "lower_mark_eV": -6.3, "upper_mark_eV": -2.6}, "Cu 3d": {"electrons_per_atom": 9.3, "centre_eV": -3.71, "lower_mark_eV": -6.3, "upper_mark_eV": -1.4}, "Mn 3d": {"electrons_per_atom": 4.9, "centre_eV": -4.81, "lower_mark_eV": -7.1, "upper_mark_eV": -1.8}, "O 2p": {"electrons_per_atom": 5.0, "centre_eV": -4.61, "lower_mark_eV": -6.9, "upper_mark_eV": -2.7}}, "states_at_the_fermi_level_per_eV_per_atom": 0.077, "mean_states_per_eV_per_atom_in_ranges_from_the_fermi_level": {"−1.5 to 0 eV": 0.11, "−0.3 to 0 eV": 0.08, "0 to 0.3 eV": 0.086, "0 to 1.5 eV": 0.097}, "shares_at_the_fermi_level_percent": {"Mn 3d": 46, "O 2p": 36, "Cu 3d": 10, "La 5d": 1, "La 4f": 1, "the rest": 7}, "states_at_the_fermi_level_per_eV_per_atom_of_its_element": {"La 5d": 0.002, "La 4f": 0.002, "Cu 3d": 0.31, "Mn 3d": 0.2, "O 2p": 0.047}}, "ground_state": {"method": "r²SCAN+U", "program": "our DFT code", "energy_above_hull_meV_per_atom": 43, "magnetic_order": "ferrimagnetic", "kind_of_order_is_decided_in_this_method": false}, "notes_on_the_results": {"notes": ["Within 1.5 eV of the Fermi level the density of states, per eV and atom and averaged over about 0.1 eV, is highest (0.22) at the upper end of that range. Within 1.5 eV of the Fermi level it is lowest (0.076) at +0.35 eV.", "The remaining notes are on the crystal's structure and ground state.", "The crystal's structure is within 0.1 Å of space group Pm-3m.", "The crystal's relaxation began in space group Pm-3m with 40 atoms in the primitive cell, and didn't keep that symmetry.", "The Mn ions lie on a symmetry axis and, by a rough count from the net moment, may have their d level partly filled, and no run started from a Jahn–Teller distortion that alternates from ion to ion. So r²SCAN+U could have missed a gap that needs such a distortion, or an order of the orbitals or charges.", "The electrons with a U may settle in several states, and this is the lowest that a search found in this cell.", "The crystal comes out as a metal with its U, which suits insulators: a U favours moments, and an order of charges or orbitals that would open a gap can be missed."]}, "run_times": {"this_property": ["Our DFT code, r²SCAN+U single point with density of states (40 atoms, 5×5×5 k-mesh, 9×9×9 k-mesh for the density of states, spin-polarised): 5.5 min on 16 vCPUs (Intel Xeon)."]}}